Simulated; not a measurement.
{"formula": "Ca5P8", "space_group": "C2/m", "property": "dielectric response", "method": {"name": "r²SCAN perturbation theory, at 0 K", "program": "dft", "known_error": "In our tests against measurements, in r²SCAN, electronic permittivities of main-group and closed-shell compounds were typically 4% too high (65 crystals), and static ones under 20 were 4% off (85, mostly measured at room temperature)."}, "notes": ["In our tests on crystals that have gaps under 1.5 eV and no Pb or Bi, the electronic permittivity was up to 40% off.", "The indices and the reflectance, at normal incidence, hold well below the gap and above the vibrations, and the polarisability is by Clausius and Mossotti's relation. A single permittivity is a mean over directions, and the single index and the reflectance follow from the mean electronic permittivity. The principal indices are listed lowest first, and the birefringence is their spread.", "Tensors have x along a and y in the plane of a and b, and a Born tensor is that of the atom at its site's listed position, with a row for each direction of the field. An element's sites are numbered in the structure's order.", "The listed frequencies are harmonic, at Γ and transverse, with each degenerate set given once. Stability away from Γ wasn't calculated.", "The remaining notes are on the crystal's structure and ground state.", "The gap in r²SCAN is typically 20 to 30% too narrow, by our tests."], "structure": {"cell": {"a": 6.911, "b": 11.9, "c": 7.487, "beta": 108.19}, "sites": [["Ca", "2a", 0, 0, 0], ["Ca", "4g", 0, 0.3251, 0], ["Ca", "4h", 0, 0.1654, 0.5], ["P", "4i", 0.2784, 0, 0.7422], ["P", "4i", 0.4474, 0, 0.3367], ["P", "8j", 0.2315, 0.3476, 0.7401]], "relaxed_in": "r²SCAN", "starting_structure": "a calculated one from the Materials Project"}, "values": {"static_permittivity": 15.7, "electronic_permittivity": 8.36, "ionic_permittivity": 7.34, "refractive_index": 2.89, "principal_refractive_indices": [2.846, 2.911, 2.916], "birefringence": 0.07, "reflectance_below_the_gap": 0.236, "electronic_polarisability_Å3_per_formula_unit": 49.6, "static_permittivity_tensor": [[18.3, 0, -1.4], [0, 14.5, 0], [-1.4, 0, 14.3]], "electronic_permittivity_tensor": [[8.5, 0, 0], [0, 8.48, 0], [0, 0, 8.1]], "born_charges_e": [{"site": "Ca1", "mean": 2.5, "tensor": [[3.3, 0, -0.07], [0, 1.24, 0], [0.04, 0, 2.94]]}, {"site": "Ca2", "mean": 2.49, "tensor": [[1.78, 0, 0.09], [0, 2.77, 0], [0.02, 0, 2.91]]}, {"site": "Ca3", "mean": 2.19, "tensor": [[2.43, 0, 0.04], [0, 2.39, 0], [-0.01, 0, 1.75]]}, {"site": "P1", "mean": -2.6, "tensor": [[-3.25, 0, 0.36], [0, -2.2, 0], [0.57, 0, -2.36]]}, {"site": "P2", "mean": 1.95, "tensor": [[2.46, 0, -0.08], [0, 2.35, 0], [-0.03, 0, 1.03]]}, {"site": "P3", "mean": -2.63, "tensor": [[-2.53, 0.5, -0.19], [0.45, -2.97, 0.36], [-0.29, 0.46, -2.4]]}], "infrared_active_frequencies_cm-1": [90, 143, 149, 161, 172, 180, 185, 191, 221, 227, 256, 257, 268, 277, 298, 370, 458, 467], "permittivity_that_each_adds": [1.84, 0.28, 0.02, 0.26, 0.19, 0.33, 0.59, 0.35, 0.39, 0.64, 0.51, 0.04, 0.37, 0.44, 0.37, 0.08, 0.32, 0.32], "other_optical_frequencies_cm-1": [123, 137, 148, 160, 177, 181, 195, 198, 233, 247, 249, 260, 272, 278, 337, 431, 453, 467], "highest_polar_longitudinal_frequency_cm-1": 497}, "ground_state": {"method": "r²SCAN", "program": "dft", "energy_above_hull_meV_per_atom": 0, "magnetic_order": "none"}, "notes_on_the_results": {"notes": ["Of the 7.34 that the ions add to the mean permittivity, 1.84 comes from the vibration at 90 cm⁻¹ (kinetic energy 93% Ca), 0.64 from that at 227 cm⁻¹ (61% P and 39% Ca) and 0.59 from that at 185 cm⁻¹ (69% P and 31% Ca). The polar vibrations' mean frequency, weighted by what each adds and taken over inverse squares, is 146 cm⁻¹.", "The lowest optical vibration's kinetic energy is 93% Ca, and the highest one's 100% P.", "The structure's symmetry forbids piezoelectricity."]}, "run_times": {"this_property": ["r²SCAN DFPT Γ-point phonons, permittivity and Born charges with their ground state (13 atoms, 84 k-points, 128-point k-mesh for the field's response in a reduced basis): 5.2 min on 16 vCPUs (AMD EPYC)."]}}